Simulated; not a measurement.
{"formula": "Zr3Zn3C", "space_group": "Fd-3m", "property": "surface energy and work function", "of": {"face": "(1 1 1)", "terminations": ["Zn3C, with Zn at 0.80 Å beneath it as cut", "Zn, with 3 Zr at 0.49 Å beneath it as cut"]}, "method": {"name": "r²SCAN on a slab", "program": "dft", "known_error": "In our r²SCAN tests, work functions were 0.2 eV too low on average and up to 0.7 (37 faces of 16 crystals), and five elements' mean surface energies within 21% of measurement; compounds' are untested."}, "notes": ["The surface stress is rough: in our test on one face of a metal, it went from 0.8 to 1.9 N/m with the mesh and the thickness.", "The cut breaks 23.3 Zn–Zn (2.61 to 2.75 Å), 23.3 Zr–Zn (3.11 Å), 9.3 Zr–Zr (3.21 Å) and 4.7 Zr–C (2.30 Å) bonds per nm², for the two new faces together.", "The slab's two sides differ, so its energy and stress are their means, and any pair of numbers is in the order of the terminations.", "The slab is bare and stoichiometric. A learned potential (PET-OMat) chose its cut and starting positions, from which r²SCAN relaxed it, with its middle held. A reconstruction may have been missed, and no other thickness was tried."], "structure": {"origin_choice": 2, "cell": {"a": 12.182}, "sites": [["Zr", "48f", 0.4342, 0.125, 0.125], ["Zn", "16c", 0, 0, 0], ["Zn", "32e", 0.2047, 0.2047, 0.2047], ["C", "16d", 0.5, 0.5, 0.5]], "relaxed_in": "r²SCAN", "starting_structure": "a calculated one from the Materials Project", "slab": {"atoms": 56, "thickness_A": 14.1, "surface_cell": {"a": 8.61, "b": 8.61, "gamma": 120.0}}}, "values": {"mean_surface_energy_J_per_m2": 2.0, "work_function_eV": [4.56, 3.65], "mean_tensile_surface_stress_averaged_over_directions_N_per_m": 0.3, "outer_atoms_move_out_from_slab_middle_A": [{"C": -0.44, "Zn": -0.27}, {"Zn": -0.09}]}, "ground_state": {"method": "r²SCAN", "program": "dft", "energy_above_hull_meV_per_atom": 0, "magnetic_order": "none"}, "notes_on_the_results": {"notes": ["Another cut of this face gives 1.84 J/m², as the mean of its two sides."]}, "run_times": {"this_property": ["The learned potential PET-OMat, first guess at the structure, which DFT may not use (28 atoms): 11 s on 4 vCPUs (AMD EPYC).", "The learned potential PET-OMat, screening and relaxations of candidate slabs, 4 runs: from 95 s (at most 112 atoms, 1 face) to 5.3 min (at most 184 atoms, 1 face) on 16 vCPUs (AMD EPYC), summing to 13 min.", "r²SCAN relaxation in a fixed cell, 2 runs (cell with vacuum, 5 steps): 5 s (56 atoms, 25 k-points) and 8 s (84 atoms, 15 k-points) on one H100 GPU.", "r²SCAN relaxation in a fixed cell, 3 runs (cell with vacuum): from 41 s (56 atoms, 25 k-points, 5 steps) to 3.1 min (84 atoms, 15 k-points, 7 steps) on 16 vCPUs, summing to 4.8 min.", "r²SCAN single point (56 atoms, 49 k-points, cell with vacuum): 4 s on one H100 GPU.", "r²SCAN single point, 3 runs (28 atoms): from 2.0 min (539 k-points) to 5.7 min (560 k-points) on 4 vCPUs (Intel Xeon), summing to 12 min.", "r²SCAN single point, 4 runs (cell with vacuum): from 38 s (56 atoms, 49 k-points) to 3.6 min (84 atoms, 35 k-points) on 16 vCPUs, summing to 7.2 min.", "Together these used 7.5 vCPU-hours and 17 s of an H100.", "These runs were for 5 cuts of its faces together."]}}